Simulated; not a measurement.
{"formula": "FePt5Ag2", "space_group": "I4/mmm", "property": "plasma frequency and Fermi velocity", "method": {"name": "r²SCAN", "program": "The DFT code and BoltzTraP2 26.3.1", "known_error": "In our tests on 28 metals, its plasma frequencies missed the measured ones by 13% in the median and were mostly too high, most of all in the magnets Fe and FeSn, at 1.7 and 2.6 times the measured."}, "notes": ["BoltzTraP2 interpolated the bands from 2669 irreducible k-points. The sums over the Fermi surface are at 300 K, without spin–orbit coupling. The plasma frequency is Drude's, unscreened. All electrons are taken to have one mean free path λ, which isn't calculated. Correlations that make electrons heavier are left out.", "These are the figures of the magnetic order that is given, and can change much with that order.", "The remaining notes are on the crystal's structure and ground state.", "r²SCAN puts the magnetic metals Cr, Fe and Co too low in energy beside many of their compounds, so one that has been made can seem unstable, most of all where that element is among its competing phases.", "r²SCAN can give a metal moments that are too large, or that the real one lacks, and can choose the wrong order."], "structure": {"cell": {"a": 3.953, "c": 15.793}, "sites": [["Fe", "2a", 0, 0, 0], ["Pt", "2b", 0, 0, 0.5], ["Pt", "8g", 0, 0.5, 0.1169], ["Ag", "4e", 0, 0, 0.2505]], "relaxed_in": "r²SCAN", "starting_structure": "a calculated one from the Alexandria database"}, "values": {"plasma_frequency_eV": 4.39, "rms_fermi_velocity_1e5_m_per_s": 4.99, "resistivity_times_mean_free_path_1e-16_ohm_m2": 16.0, "lowest_plasma_frequency_eV": 3.81, "highest_plasma_frequency_eV": 4.65, "resistivity_times_mean_free_path_along_best_axis_1e-16_ohm_m2": 14.6, "resistivity_times_mean_free_path_along_worst_axis_1e-16_ohm_m2": 20.0, "spin_polarisation_of_current_percent": 39}, "ground_state": {"method": "r²SCAN", "program": "dft", "energy_above_hull_meV_per_atom": 41, "magnetic_order": "ferromagnetic"}, "notes_on_the_results": {"notes": ["The plasma frequency is 4.65 eV in the ab plane and 3.81 along c, with a root mean square of 4.39.", "The resistivity times λ is 14.6 × 10⁻¹⁶ Ω m² in the ab plane and 20.0 along c, with a harmonic mean of 16.0.", "The mean plasma frequency is 3.65 eV for the majority spin and 2.43 eV for the minority spin, which add in squares. In these sums the two spins have 0.20 and 0.26 states per eV and atom, with root-mean-square velocities of 6.31 and 3.68 × 10⁵ m/s. With one relaxation time, the current's spin polarisation is 39%, in favour of the majority spin."]}, "run_times": {"this_property": ["r²SCAN single point with band energies, 16 runs (8 atoms, 784 k-points, spin-polarised): from 17 s (bands at 65 k-points) to 41 s (bands at 445 k-points) on 16 vCPUs, summing to 7.2 min.", "BoltzTraP2, band interpolation and Boltzmann transport, 5 runs (8 atoms, 15 bands): from 13 s (65 irreducible k-points) to 1.7 min (2,669 irreducible k-points) on 4 vCPUs (AMD EPYC), summing to 2.9 min.", "Together these used 2.1 vCPU-hours."]}}